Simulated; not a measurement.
{"formula": "Lu2SiO5", "space_group": "C2/c", "property": "surface energy and band edges", "of": {"face": "(0 0 1)", "termination": "Lu, with O at 0.27 Å and O at 0.60 Å beneath it as cut"}, "method": {"name": "r²SCAN on a slab, with HSE06 for the band edges that are marked so", "program": "dft", "known_error": "In our tests on ten faces, ionisation energies were on average 0.4 eV off in HSE06 and 0.8 in r²SCAN, and up to 1.1 and 1.7 too low (MgO), and seven faces' affinities 0.3 and 0.4 eV off on average, and up to 0.9 and 1.2; the surface energy is untested."}, "notes": ["The band edges are the crystal's own, and leave out the face's states in the gap.", "The cut breaks 16.9 Lu–O (2.15 to 2.29 Å) bonds per nm², for the two new faces together.", "The slab is bare and stoichiometric. A learned potential (PET-OMat) chose its cut and starting positions, from which r²SCAN relaxed it, with its middle held. A reconstruction may have been missed.", "The remaining notes are on the crystal's structure and ground state.", "The gap in r²SCAN is typically 20 to 30% too narrow, by our tests."], "caution": "Some of these results are doubtful; see the notes after them.", "structure": {"cell": {"a": 14.256, "b": 6.641, "c": 10.225, "beta": 122.16}, "sites": [["Lu", "8f", 0.0371, 0.2438, 0.4675], ["Lu", "8f", 0.1408, 0.1225, 0.8371], ["Si", "8f", 0.1823, 0.4076, 0.3067], ["O", "8f", 0.0177, 0.0969, 0.8976], ["O", "8f", 0.0889, 0.4918, 0.1367], ["O", "8f", 0.1203, 0.2108, 0.325], ["O", "8f", 0.2018, 0.1502, 0.6769], ["O", "8f", 0.202, 0.4281, 0.9367]], "relaxed_in": "r²SCAN", "starting_structure": "a measured one from the Crystallography Open Database", "slab": {"atoms": 96, "thickness_A": 26.0, "surface_cell": {"a": 6.64, "b": 7.86, "gamma": 115.0}}}, "values": {"surface_energy_J_per_m2": 1.48, "ionisation_energy_eV": 5.97, "electron_affinity_eV": 0.94, "ionisation_energy_hse06_eV": 6.82, "electron_affinity_hse06_eV": 0.57, "gap_at_face_eV": 4.54, "empty_surface_states_below_conduction_bottom_eV": 0.49, "tensile_surface_stress_averaged_over_directions_N_per_m": -0.2, "outer_atoms_move_out_from_slab_middle_A": {"Lu": -0.47}}, "ground_state": {"method": "r²SCAN", "program": "dft", "energy_above_hull_meV_per_atom": 0, "magnetic_order": "none"}, "notes_on_the_results": {"notes": ["The lowest of the face's empty states lies only 1.43 eV under the vacuum level, and so may reach well outside the face.", "Another cut of this face gives 1.62 J/m².", "The remaining notes are on the crystal's structure and ground state.", "An estimate puts this formula's other structure higher. It rests on a stored DFT result in the DFT code's r²SCAN."]}, "run_times": {"this_property": ["The learned potential PET-OMat, first guess at the structure, which DFT may not use (32 atoms): 8 s on 4 vCPUs (Intel Xeon).", "The learned potential PET-OMat, screening and relaxations of candidate slabs, 4 runs: from 2.6 min (at most 128 atoms, 1 face) to 13 min (at most 128 atoms, 13 faces) on 16 vCPUs, summing to 23 min.", "r²SCAN relaxation in a fixed cell, 8 runs (cell with vacuum): from 32 s (64 atoms, 9 k-points, 6 steps) to 2.4 min (160 atoms, 6 k-points, 6 steps) on 16 vCPUs, summing to 9.9 min.", "r²SCAN single point, 14 runs: from 11 s (32 atoms, 40 k-points) to 1.9 min (160 atoms, 8 k-points, cell with vacuum) on 16 vCPUs (AMD EPYC), summing to 9.1 min.", "r²SCAN single point (32 atoms, 36 k-points): 30 s on 4 vCPUs (AMD EPYC).", "r²SCAN single point with band energies, 4 runs (cell with vacuum): from 87 s (96 atoms, 12 k-points, bands at 20 k-points) to 3.7 min (160 atoms, 8 k-points, bands at 14 k-points) on 16 vCPUs (AMD EPYC), summing to 9.1 min.", "r²SCAN single point with band energies, 2 runs (32 atoms, bands at 1 k-point): 11 s (16 k-points) and 15 s (24 k-points) on 4 vCPUs (AMD EPYC).", "HSE06 single point (32 atoms, 16 k-points): 17 s on 16 vCPUs (AMD EPYC 9R45).", "HSE06 single point (96 atoms, 2 k-points, cell with vacuum): 59 min on 32 vCPUs (AMD EPYC).", "HSE06 single point, 3 runs (64 atoms, 4 k-points, cell with vacuum): 71 to 79 min each on 16 vCPUs (AMD EPYC), summing to 3.8 h.", "Together these used 106 vCPU-hours.", "These runs were for 4 cuts of its faces together."]}}